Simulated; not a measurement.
{"formula": "V2Cr13", "space_group": "P-1", "property": "magnetic moments under pressure", "method": {"name": "r²SCAN, from cells of slightly less and more volume with the shape and atoms relaxed, at 0 K", "program": "dft", "known_error": "In our tests of r²SCAN on three strongly magnetic metals, the net moment's fall with pressure was within 12% of the measured one in two of them, but three times too small in YFe₂, and in 29 crystals whose d ln m/d ln V was 1 or more, another meta-GGA found no magnetic order in half, and typically differed by a factor of two in the rest."}, "notes": ["r²SCAN can give V, Cr or Mn moments that are too large, or that the real metal lacks, and may then make it far too soft. In one test, on ten metals in which a third or more of the atoms were of those elements and had at least 1 μB, three bulk moduli were 24 to 43% below the measured ones, and the rest within 18%.", "The remaining notes are on the crystal's structure and ground state.", "r²SCAN puts the magnetic metals Cr, Fe and Co too low in energy beside many of their compounds, so one that has been made can seem unstable, most of all where that element is among its competing phases.", "r²SCAN can give a metal moments that are too large, or that the real one lacks, and can choose the wrong order."], "values": {"log_moment_slope_with_log_volume": 1.73, "hydrostatic_bulk_modulus_GPa": 114}, "structure": {"cell": {"a": 4.901, "b": 6.604, "c": 6.619, "alpha": 66.63, "beta": 82.38, "gamma": 82.14}, "sites": [["V", "2i", 0.1321, 0.8014, 0.4674], ["Cr", "1a", 0, 0, 0], ["Cr", "2i", 0.0656, 0.3991, 0.7337], ["Cr", "2i", 0.2026, 0.2008, 0.1985], ["Cr", "2i", 0.2658, 0.5992, 0.935], ["Cr", "2i", 0.3318, -0.0004, 0.667], ["Cr", "2i", 0.4016, 0.4, 0.3999], ["Cr", "2i", 0.4684, 0.8, 0.1329]], "relaxed_in": "r²SCAN", "starting_structure": "a calculated one from the Open Quantum Materials Database"}, "ground_state": {"method": "r²SCAN", "program": "dft", "energy_above_hull_meV_per_atom": 14, "magnetic_order": "antiferromagnetic"}, "notes_on_the_results": {"notes": ["With 2% less and more volume (steps of 0.02 in ln V), and the shape and atoms relaxed, in the same magnetic order, the pressure changes by +2.41 and −2.17 GPa, which is a bulk modulus of 114 GPa. Each 1% of volume changes a by 0.31%, b by 0.32% and c by 0.34%, and the angles too.", "The integral of the spin density's size, which is 2.47 μB per atom, changes by −3.55% when squeezed and by +3.39% when stretched, so d ln m/d ln V is 1.73."]}, "run_times": {"this_property": ["r²SCAN relaxation in a fixed cell, 11 runs (30 atoms, 256 k-points, spin-polarised): from 2.1 min (1 step) to 5.3 min (3 steps) on 16 vCPUs (Intel Xeon), summing to 40 min."]}}